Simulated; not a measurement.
{"series": "MoN(CO)* → MoN* + CO*, on the clean faces of conductors", "what_changes": "the face", "about": "These values are gathered from the members' own records, and the series may have further members that aren't given here. A pair of members is compared in the methods that have both. The methods disagree on it if two put it in opposite orders, each by more than any stated margin, and it's otherwise too close to tell if one is within that margin. Signs are counted likewise. A percentage is null where the mean size is within the margin. Agreement between methods doesn't show that they're right.", "quantities": [{"quantity": "the reaction's energy, in eV", "methods_and_checks": ["Plane-wave PAW DFT. rev-vdW-DF2 made the structures and vibrations, from starts that learned potentials proposed, and r²SCAN+rVV10, optB88-vdW and RPBE are single points on those structures. optB88-vdW is close kin to rev-vdW-DF2, so their agreement shows little, and RPBE has no dispersion, so it binds large fragments too weakly. A star marks what is adsorbed. Each fragment is alone in its cell on a clean face, where a film that grows is crowded and rough. Energies are electronic, with no zero-point energy unless they say so. Against 9 binding energies of H, O and small molecules on Ru, Rh and Ir, derived from measurements, the mean absolute error was 0.33 eV (29% of the mean size) in rev-vdW-DF2, 0.49 (43%) in r²SCAN+rVV10, 0.33 (29%) in optB88-vdW and 0.29 (25%) in RPBE. In rev-vdW-DF2, all of them were too strong. RPBE's error is mostly that of NH₃ and two alkanes, which it binds too weakly or not at all. In rev-vdW-DF2, 7 differences between them of over 0.2 eV (0.61 on average) were 25% off, and 100% had the right sign. So rev-vdW-DF2 missed our pass mark (0.2 eV and 25%, with differences under 50% off and 85% right in sign). Trends between faces are barely tested. No measured case had a halogen, a precursor or a large ligand, or was on Mo or a compound. In all 26 whole reactions that were checked against tabulated enthalpies (of metal halides, carbonyls and RuO₄), all four methods put the way from the gaseous precursor to the film too far uphill, by a mean 1.6 to 1.9 eV a molecule (47% to 57% of the mean size). Their spread doesn't show this error, and how it's shared among the steps is unknown."], "members": [{"member": "Mo(110)", "rev-vdW-DF2": 0.6, "r²SCAN+rVV10": 0.63, "optB88-vdW": 0.6, "RPBE": 0.62}, {"member": "β-Mo₂N(001)", "rev-vdW-DF2": -0.01, "r²SCAN+rVV10": 0.08, "optB88-vdW": 0.06, "RPBE": 0.3}], "agreement": {"margin": 0.05, "all methods but RPBE": {"on_each_member's_sign": {"agree": 1, "disagree": 0, "too_close_to_tell": 1}, "on_each_pair's_order": {"agree": 1, "disagree": 0}}, "all methods": {"on_each_member's_sign": {"agree": 1, "disagree": 0, "too_close_to_tell": 1}, "on_each_pair's_order": {"agree": 1, "disagree": 0}}, "r²SCAN+rVV10 against rev-vdW-DF2": {"on_each_member's_sign": {"agree": 1, "disagree": 0, "too_close_to_tell": 1}, "on_each_pair's_order": {"agree": 1, "disagree": 0}, "mean_difference": 0.06, "mean_absolute_difference_as_percent_of_the_mean_size": 19.7, "mean_absolute_difference_in_changes_between_members_as_percent_of_their_mean_size": 9.8}, "optB88-vdW against rev-vdW-DF2": {"on_each_member's_sign": {"agree": 1, "disagree": 0, "too_close_to_tell": 1}, "on_each_pair's_order": {"agree": 1, "disagree": 0}, "mean_difference": 0.035, "mean_absolute_difference_as_percent_of_the_mean_size": 11.5, "mean_absolute_difference_in_changes_between_members_as_percent_of_their_mean_size": 11.5}, "RPBE against rev-vdW-DF2": {"on_each_member's_sign": {"agree": 1, "disagree": 0, "too_close_to_tell": 1}, "on_each_pair's_order": {"agree": 1, "disagree": 0}, "mean_difference": 0.165, "mean_absolute_difference_as_percent_of_the_mean_size": 54.1, "mean_absolute_difference_in_changes_between_members_as_percent_of_their_mean_size": 47.5}}}, {"quantity": "the barrier, as the rise from the reactants to the highest of them, the top and the products, in eV", "methods_and_checks": ["Plane-wave PAW DFT. rev-vdW-DF2 made the structures and vibrations, from starts that learned potentials proposed, and r²SCAN+rVV10, optB88-vdW and RPBE are single points on those structures. optB88-vdW is close kin to rev-vdW-DF2, so their agreement shows little, and RPBE has no dispersion, so it binds large fragments too weakly. A star marks what is adsorbed. Each fragment is alone in its cell on a clean face, where a film that grows is crowded and rough. Energies are electronic, with no zero-point energy unless they say so. Against 15 barriers of small molecules on Ru, Rh, Ir and NiAl, derived from measurements (three are those of functionals that match molecular beams, one of them RPBE), the mean absolute error was 0.41 eV (46% of the mean size) in rev-vdW-DF2, 0.50 (55%) in r²SCAN+rVV10, 0.35 (39%) in optB88-vdW and 0.16 (18%) in RPBE. On average rev-vdW-DF2 put the 7 from the gas 0.56 eV (77%) too low, the 5 splittings on the surface 0.29 eV (31%) too low and the 3 recombinations 0.28 eV (22%) too high. In rev-vdW-DF2, 29 differences between them of over 0.2 eV (0.87 on average) were 58% off, and 86% had the right sign. So rev-vdW-DF2 missed our pass mark (0.2 eV and 25%, with differences under 50% off and 85% right in sign). RPBE met it. Trends between faces are barely tested. No measured case had a halogen, a precursor or a large ligand, or was on Mo or a silicide. In all 26 whole reactions that were checked against tabulated enthalpies (of metal halides, carbonyls and RuO₄), all four methods put the way from the gaseous precursor to the film too far uphill, by a mean 1.6 to 1.9 eV a molecule (47% to 57% of the mean size). Their spread doesn't show this error, and how it's shared among the steps is unknown."], "members": [{"member": "Mo(110)", "note": "The saddle's mode hardly changes the reacting Mo–C distance, so it's mainly another motion, such as a turn, a slide or an approach to the slab.", "rev-vdW-DF2": 0.6, "r²SCAN+rVV10": 0.63, "optB88-vdW": 0.6, "RPBE": 0.62}, {"member": "β-Mo₂N(001)", "note": "The saddle's mode hardly changes the reacting Mo–C distance, so it's mainly another motion, such as a turn, a slide or an approach to the slab.", "rev-vdW-DF2": 0.24, "r²SCAN+rVV10": 0.28, "optB88-vdW": 0.24, "RPBE": 0.3}], "agreement": {"margin": 0.05, "all methods but RPBE": {"on_each_member's_sign": {"agree": 2, "disagree": 0}, "on_each_pair's_order": {"agree": 1, "disagree": 0}}, "all methods": {"on_each_member's_sign": {"agree": 2, "disagree": 0}, "on_each_pair's_order": {"agree": 1, "disagree": 0}}, "r²SCAN+rVV10 against rev-vdW-DF2": {"on_each_member's_sign": {"agree": 2, "disagree": 0}, "on_each_pair's_order": {"agree": 1, "disagree": 0}, "mean_difference": 0.035, "mean_absolute_difference_as_percent_of_the_mean_size": 8.3, "mean_absolute_difference_in_changes_between_members_as_percent_of_their_mean_size": 2.8}, "optB88-vdW against rev-vdW-DF2": {"on_each_member's_sign": {"agree": 2, "disagree": 0}, "on_each_pair's_order": {"agree": 1, "disagree": 0}, "mean_difference": 0.0, "mean_absolute_difference_as_percent_of_the_mean_size": 0.0, "mean_absolute_difference_in_changes_between_members_as_percent_of_their_mean_size": 0.0}, "RPBE against rev-vdW-DF2": {"on_each_member's_sign": {"agree": 2, "disagree": 0}, "on_each_pair's_order": {"agree": 1, "disagree": 0}, "mean_difference": 0.04, "mean_absolute_difference_as_percent_of_the_mean_size": 9.5, "mean_absolute_difference_in_changes_between_members_as_percent_of_their_mean_size": 11.1}}}]}